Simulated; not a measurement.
{"property": "binding of a point defect to a dislocation", "host": "AlAs", "host_structure": "zinc-blende", "dislocation": "perfect 60° dislocation", "burgers_vector": "1/2⟨110⟩, 4.02 Å long", "line": "⟨110⟩", "glide_plane": "{111}", "core": "As core", "form": "glide set, with a 5/7 ring and a single period (rings as seen along the line)", "defect": "interstitial Be", "series": ["Interstitials at the perfect 60° dislocation (As core) in AlAs, by defect", "Interstitial Be at the dislocations of AlAs, by dislocation"], "definition": "The defect's energy in the perfect crystal less that at its best place found at the core, each over the same cell without it, so that a positive value means attraction. The defect is defined by the atoms added and removed, and may take any shape. The main value has the Fermi level at the middle of each method's own gap, and on each side the charge that HSE06 makes stable there, among those found. The cores' own bands keep their filling.", "cell": "A periodic cell of 576 atoms, 16.1 Å long along the line, has two straight dislocations of opposite sign. Each lies 20 Å from the nearest other, and the cell was strained to cancel its mean stress, except along the line. They were begun undissociated, and the cell is too small for widely split partials. The two cores are chemically unlike, and can carry opposite charges, which shifts each one's electrostatic potential. One dislocation takes the defect.", "method": "Plane-wave PAW DFT in our DFT code, at 0 K, with no vibrations or spin–orbit coupling. Every run has a cutoff of 330 eV (the middle of its fade, and below the program's default for many elements), with our DFT code's larger frozen core for As, and Gaussian smearing of 0.01 eV. r²SCAN relaxed the structures, at its own lattice. The values in HSE06 and a dielectric-dependent r²SCAN hybrid (12.1% exact exchange, which is 1/ε∞ in r²SCAN) are single points on those. Each supercell's energy follows our DFT code's search for lower electronic states, magnetic ones included. The reference is a perfect supercell of 576 atoms with the same length along the line. Forces are under 0.02 eV/Å, at the k-point (¼, ¼, ¼). Charged cells have Kumagai and Oba's correction, with r²SCAN's static permittivity (a mean of 10.3), and the two cells are aligned by the potential at the atoms farthest from the cores. A charge counts only where our own test finds its carriers bound to the defect, and not spread through the cell or along a core. A carrier that only a hybrid's own relaxation would trap is missed.", "search": "At the core the learned potential PET-MAD made 96 relaxations, from unlike hollows and other places and from random leaps. At each charge of the main search another learned potential relaxed 76 starts. In 104 more in all, the interstitial had changed places with a near atom. DFT relaxed 17 structures: the lowest of those, and at other charges its own lowest and some with a bond opened. The perfect crystal was searched likewise, with 18 in DFT.", "known_errors": "This kind of calculation missed its small check against measurements. In Si, r²SCAN binds neutral O 44% and neutral B 90% more strongly than measured, and neutral Au 53% more weakly, though measurements average over sites. A weaker check of sites, mostly against images of nitride alloys, passed with 9 of 10: in eight cases in GaN, AlN and diamond (four from one experiment) r²SCAN puts the solute on the observed side of the core, as its size alone would, and in GaN it picks the dislocation that gathers more Al, but not the one that gathers more Mg. Binding energies in other hosts, and the charge levels, are unchecked. In 15 repeats, a cell with 1.8 times the atoms changed r²SCAN's binding by 0.025 eV (3%) on average, and by up to 0.08 eV (20%) for a charged dopant in GaAs. In 5, a longer line changed it by 0.016 eV (1%) on average. In 29 random cases, two searches from different seeds, one twice as wide and neither with exchanges of atoms, gave main values within 0.05 eV in 25. For a vacancy and an interstitial in SiC they differed by 0.6 and 0.7 eV (19 and 66%). In 6 cases the energy at some charge differed by over 0.1 eV, so the other charges and the levels are less sure. On 67 bindings in 14 semiconductors, r²SCAN in VASP differed by 0.024 eV (2%) on average, and at most by 0.18 eV (43%), for Cu in InP. That leaves out five in which VASP ended in another spin state, and those in which it gave no value. In 58 tests of r²SCAN, PBEsol and RPBE on small cells, these settings gave forces within 0.5% of those at 600 eV with the default cores.", "charge": {"at_the_core": 0, "in_the_perfect_crystal": 2}, "binding_energy_eV": {"r²SCAN": 2.3, "HSE06": 2.06, "dielectric-dependent r²SCAN hybrid": 2.32}, "agreement": "All find attraction. They span 0.26 eV, or 12% of their mean size.", "by_charge": {"+2": {"r²SCAN at the core": "3 As at 2.13–2.27 Å, 0.0 μB", "r²SCAN in the perfect crystal": "4 As + 6 Al at 2.39–2.94 Å, 0.0 μB", "binding_eV": {"r²SCAN": 1.64, "HSE06": 1.63}}, "+1": {"r²SCAN at the core": "3 As at 2.15–2.32 Å, 1.0 μB", "r²SCAN in the perfect crystal": "3 As + 3 Al at 2.31–2.48 Å, 1.0 μB", "binding_eV": {"r²SCAN": 2.37, "HSE06": 2.31}}, "0": {"r²SCAN at the core": "3 As at 2.16–2.18 Å, 0.0 μB", "r²SCAN in the perfect crystal": "4 As + 1 Al at 2.17–2.49 Å, 0.0 μB", "binding_eV": {"r²SCAN": 3.02, "HSE06": 2.89}}, "−1": {"r²SCAN at the core": "not calculated", "r²SCAN in the perfect crystal": "3 As + 1 Al at 2.19–2.47 Å, 1.0 μB, and metastable, as freeing carriers to a band gains 0.28 eV"}, "−2": {"r²SCAN at the core": "changes the other dislocation's bonds, probably by passing carriers to it", "r²SCAN in the perfect crystal": "3 As + 3 Al at 2.25–2.61 Å, 0.0 μB, and metastable, as freeing carriers to a band gains 0.64 eV"}}, "charge_levels": {"about": "Transitions between the charges that count, in eV above the perfect crystal's valence edge, so with no shallow, hydrogen-like ones. HSE06 has only the charges that r²SCAN makes stable, or nearly so, in or near its gap, at the core or in the crystal. The core's are given only within the window in which the clean core stays neutral, as judged by the clean array's bands and by opening or forming a bond to trap two carriers, with like trials of one. Here it's narrowed by a deeper trap, which separate runs found by relaxing a guest's charged form without the guest.", "r²SCAN": {"crystal's_gap": 1.81, "in_the_perfect_crystal": {"+2/0": 1.27}, "window": [0.59, 1.35], "at_the_core": "none found", "binding_eV_with_the_Fermi_level_at_the_window's_ends": [1.67, 3.02]}, "HSE06": {"crystal's_gap": 2.09, "in_the_perfect_crystal": {"+2/0": 1.46}, "window": [0.83, 1.65], "at_the_core": "none found", "binding_eV_with_the_Fermi_level_at_the_window's_ends": [1.64, 2.89]}}, "by_place": {"about": "r²SCAN's binding at each unlike place that it relaxed, with the charge +2 there and in the perfect crystal.", "columns": ["x from the core's middle (Å)", "y", "the clean site's volume (% over the crystal's)", "nearest atoms", "binding (eV)"], "rows": [[0.6, -0.2, 0.5, "3 As at 2.13–2.27 Å", 1.64], [1.7, -0.9, 0.6, "4 As + 2 Al at 2.25–2.70 Å", 1.53], [0.6, -0.1, 0.5, "2 As at 2.08–2.10 Å", 1.49], [3.3, -0.4, -0.6, "3 As + 1 Al at 2.15–2.45 Å", 1.41], [4.9, -0.2, -0.3, "3 As at 2.15–2.49 Å", 1.17]]}, "structures_in_r²SCAN": {"about": "Of the main states. Atoms are given in Å from the guest, with z along the line, and at the core y normal to {111}. The crystal's nearest neighbours are 2.46 Å apart. An interstitial's clean site is the six nearest atoms of the clean cell. A Löwdin charge depends on its basis, and suits only a comparison of the two places.", "clean_core": {"period_ang": 4.02, "in_8.03_ang_of_line": {"rings_of_3_4_5_or_7_atoms": {"5": 2, "7": 6}, "atoms_without_their_four_usual_neighbours": {"As bonded to 2 Al and 1 As": 2, "As bonded to 3 Al and 1 As": 2}}, "shortest_and_longest_bonds_ang": {"Al–As": [2.38, 2.6], "As–As": [2.46, 2.46]}, "least_and_greatest_bond_angle_deg": [81, 135]}, "at_the_core": {"ang_from_the_core's_middle": 0.2, "side": "level with its middle", "clean_site's_Voronoi_volume_percent_over_the_crystal's": 0.7, "electron's_potential_energy_at_the_clean_site_over_the_far_atoms'_eV": 0.17, "nearest_atoms": "3 As at 2.16–2.18 Å", "host_atoms_that_moved_over_0.3_bonds": 1, "Lowdin_charge_e": 1.38, "moment_added_to_the_cell_muB": 0.0, "atoms": ["Be 0.00 0.00 0.00", "As 1.02 0.00 1.90", "As -2.08 -0.06 0.65", "As 0.64 -0.10 -2.08", "Al -1.11 0.99 2.59", "Al -2.65 1.00 -1.36", "Al -2.13 -2.47 0.42", "Al 1.16 -2.51 -1.92", "Al 1.20 -2.40 2.12", "Al 3.06 1.01 1.37", "As -1.55 -0.11 -3.22", "As -1.05 -3.39 -1.59", "As -1.61 3.33 -1.24", "As 2.31 -3.23 0.08", "Al 2.75 0.93 -2.76", "As 4.03 0.12 -0.68", "As -1.02 -3.30 2.38", "As 2.32 3.40 1.00", "Al 0.93 4.07 -1.05"]}, "in_the_perfect_crystal": {"nearest_atoms": "4 As + 6 Al at 2.39–2.94 Å", "host_atoms_that_moved_over_0.3_bonds": 0, "Lowdin_charge_e": 1.48, "moment_added_to_the_cell_muB": 0.0, "charge_correction_eV": 0.29, "atoms": ["Be 0.00 0.00 0.00", "As 2.25 0.80 0.00", "As 0.00 -2.39 0.00", "As -1.13 0.80 -1.95", "As -1.13 0.80 1.96", "Al 2.40 -1.70 0.00", "Al 1.20 1.70 -2.07", "Al -1.20 -1.70 -2.07", "Al 1.20 1.70 2.08", "Al -1.20 -1.69 2.08", "Al -2.40 1.70 0.00"]}}, "run_times": ["r²SCAN relaxation of the host alone in the dipole's cell, with a search for lower electronic states, in our DFT code (576 atoms): 31 s on one H100.", "a search of a defect's sites and shapes, with the learned potential PET-MAD, 2 runs (576 atoms): 265 to 588 s each on 16 vCPUs (AMD EPYC, AMD EPYC 9755).", "r²SCAN relaxation of the defect in the dipole's cell, with a search for lower electronic states, in our DFT code, 17 runs (577 atoms): 29 to 72 s each on one H100.", "relaxations with a learned potential, and not DFT, 13 runs (577 atoms): 4 to 23 s each on one shared H100.", "r²SCAN relaxation of the host after the guest has left, in the dipole's cell, with a search for lower electronic states, in our DFT code, 4 runs (576 atoms): 35 to 41 s each on one H100.", "HSE06 single point of the defect in the dipole's cell, with a search for lower electronic states, in our DFT code, 3 runs (577 atoms): 52 to 59 s each on one H100.", "HSE06 single point of the host alone in the dipole's cell, with a search for lower electronic states, in our DFT code (576 atoms): 49 s on one H100.", "r²SCAN relaxation of carriers that the clean core traps, in the dipole's cell, with a search for lower electronic states, in our DFT code, 8 runs (576 atoms): 31 to 216 s each on one H100.", "HSE06 single point of carriers that the clean core traps, in the dipole's cell, with a search for lower electronic states, in our DFT code, 2 runs (576 atoms): 49 to 68 s each on one H100.", "dielectric-dependent r²SCAN hybrid single point of the defect in the dipole's cell, with a search for lower electronic states, in our DFT code (577 atoms): 71 s on one H100.", "dielectric-dependent r²SCAN hybrid single point of the host alone in the dipole's cell, with a search for lower electronic states, in our DFT code (576 atoms): 70 s on one H100.", "r²SCAN relaxation of the host alone in the perfect supercell, with a search for lower electronic states, in our DFT code (576 atoms): 24 s on one H100.", "r²SCAN relaxation of the defect in the perfect supercell, with a search for lower electronic states, in our DFT code, 18 runs (577 atoms): 28 to 121 s each on one H100.", "HSE06 single point of the defect in the perfect supercell, with a search for lower electronic states, in our DFT code, 4 runs (577 atoms): 50 to 57 s each on one H100.", "HSE06 single point of the host alone in the perfect supercell, with a search for lower electronic states, in our DFT code (576 atoms): 50 s on one H100.", "dielectric-dependent r²SCAN hybrid single point of the defect in the perfect supercell, with a search for lower electronic states, in our DFT code (577 atoms): 69 s on one H100.", "dielectric-dependent r²SCAN hybrid single point of the host alone in the perfect supercell, with a search for lower electronic states, in our DFT code (576 atoms): 72 s on one H100."]}